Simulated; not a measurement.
{"formula": "Li2AgBiF6", "space_group": "R3", "property": "relaxed structure and formation energy", "method": {"name": "r²SCAN", "program": "dft", "known_error": "On oxides and halides in our tests, it missed measured formation enthalpies by 0.07 eV per atom and volumes by 1% on average. Its competing phases and elements may have used any of our builds. Put on one zero, their energies agreed within 0.13 meV per atom in nine of ten, but about one magnetic run in fifty ended in another state."}, "notes": ["A learned potential took the relaxation's first steps, and DFT finished it. No distortion of lower symmetry was looked for, except any that an order of spins or orbitals brings, so the crystal may be unstable against one.", "The values with spin–orbit coupling rest on a further run, with no atom moved. All the others leave it out. In our tests on four compounds of Pb, formation energies lay 0.12 eV per atom below measured enthalpies on average without the coupling, and 0.03 below with it.", "The hull is built from a list of measured and predicted phases of these elements, in the same method. Most of those were relaxed by a learned potential and then loosely by DFT, which in a few left the potential's cell as it was.", "In our tests the cohesive energies of 22 transition metals missed by 0.4 eV per atom on average, and a compound carries its elements' errors in proportion.", "Without spin–orbit coupling, which lowers free atoms of Tl, Pb, Bi and Po, the cohesive energy is too high.", "A label such as Li1 counts that element's sites, in the structure's order.", "The formation energy is relative to bcc Li, fcc Ag, rhombohedral Bi and F₂ molecules.", "Our list of phases has no other structure of this formula, so none was compared.", "r²SCAN puts Cu's and Ag's filled d levels too high, so such a compound's gap is typically 1 to 2 eV too narrow, and can close.", "With spin–orbit coupling a gap in r²SCAN is usually too narrow, so it needn't be nearer the real one than the gap without."], "values": {"formation_energy_eV_per_atom": -2.523, "energy_above_hull_meV_per_atom": 27, "cohesive_energy_eV_per_atom": 3.88, "band_gap_eV": 3.95, "gap_is_direct": false, "least_direct_gap_eV": 4.06, "density_g_per_cm3": 6.24, "volume_Å3_per_atom": 11.84, "magnetic_order": "none", "formation_energy_with_spin_orbit_eV_per_atom": -2.465, "band_gap_with_spin_orbit_eV": 3.35, "least_direct_gap_with_spin_orbit_eV": 3.46, "dimensions_of_bonding": 3, "is_polar": true, "nearest_neighbours_Å": {"Li–F": 1.91, "Bi–F": 2.24, "Ag–F": 2.4}, "neighbours": {"Li1": "6 F at 2.01 Å [LiF₆ octahedron, angles 82 to 98°]", "Li2": "6 F (3 at 1.91 and 3 at 2.10 Å) [LiF₆ octahedron, angles 78 to 97°]", "Ag": "6 F (3 at 2.40 and 3 at 2.63 Å) [3 more F at 2.97 Å]", "Bi": "6 F (3 at 2.24 and 3 at 2.32 Å)", "F1": "2 Li at 1.91 and 2.01 Å (151° apart), 1 Bi at 2.32 Å and 1 Ag at 2.63 Å", "F2": "2 Li at 2.01 and 2.10 Å, 1 Bi at 2.24 Å and 1 Ag at 2.40 Å"}, "shortest_distances_of_other_pairs_Å": {"Li–Bi": 3.08, "Li–Ag": 3.14, "Ag–Bi": 3.77, "Li–Li": 3.8}, "lowest_mixture_of_other_formulas": [{"formula": "AgBi4F13", "space_group": "I-4", "share_of_atoms": 0.45, "formation_energy_eV_per_atom": -2.462, "structure_is_by_analogy": true}, {"formula": "LiF", "space_group": "Fm-3m", "share_of_atoms": 0.4, "formation_energy_eV_per_atom": -3.171, "structure_is_from": "the Materials Project"}, {"formula": "AgF", "space_group": "P6_3/mmc", "share_of_atoms": 0.15, "formation_energy_eV_per_atom": -1.159, "structure_is_from": "our own calculations"}], "energy_above_that_mixture_meV_per_atom": 27}, "structure": {"cell": {"a": 5.52, "c": 13.46}, "sites": [["Li", "3a", 0, 0, 0], ["Li", "3a", 0, 0, 0.487], ["Ag", "3a", 0, 0, 0.2332], ["Bi", "3a", 0, 0, 0.7156], ["F", "9b", -0.0012, 0.5864, 0.7493], ["F", "9b", 0.0247, 0.442, 0.2608]], "relaxed_in": "r²SCAN", "before_relaxation": {"source": "a calculated one from the Alexandria database", "space_group": "R3", "cell": {"a": 5.635, "c": 14.048}, "sites": [["Li", "3a", 0, 0, 0], ["Li", "3a", 0, 0, 0.4864], ["Ag", "3a", 0, 0, 0.2276], ["Bi", "3a", 0, 0, 0.7108], ["F", "9b", 0.0003, 0.5996, 0.751], ["F", "9b", 0.024, 0.4347, 0.2618]]}}, "notes_on_the_results": {"notes": ["Through its 6 F, Li1 shares a face with 1 Ag, edges with 3 Bi, and corners with 6 Li (Li–F–Li 151 to 154°) and 3 Ag. Through its 6 F, Li2 shares a face with 1 Bi, edges with 3 Ag, and corners with 6 Li (Li–F–Li 151 to 154°) and 3 Bi. Through its 6 F, Ag shares a face with 1 Li, edges with 3 Li, and corners with 3 Li and 6 Bi. Through its 6 F, Bi shares a face with 1 Li, edges with 3 Li, and corners with 3 Li and 6 Ag.", "The AgF in the mixture lies 20 meV per atom below a measured form, which is in space group Fm-3m (COD 9008598).", "No moments survive from a start with parallel spins.", "The band gap is indirect, from the zone-boundary point k = (0.5, 0, 0.5) to the zone-boundary point k = (0, 0, 1.5). The least direct gap lies at the zone-boundary point k = (0, 0, 1.5). Here k is in the reciprocal axes of the conventional cell."]}, "run_times": {"relaxation_and_ground_state": ["The learned potential PET-MAD, first guess at the structure, which DFT may not use (10 atoms): 16 s on 4 vCPUs (AMD EPYC).", "r²SCAN single point, 3 runs (10 atoms): from 7 s (4×4×4 k-mesh) to 24 s (7×7×7 k-mesh) on 4 vCPUs (Intel Xeon), summing to 42 s.", "r²SCAN relaxation (10 atoms, 80 k-points, 6 steps): 23 s on 4 vCPUs (Intel Xeon).", "r²SCAN single point with band energies, 3 runs (10 atoms, 4×4×4 k-mesh): from 8 s (bands at 19 k-points) to 22 s (bands at 90 k-points) on 4 vCPUs (Intel Xeon), summing to 46 s.", "r²SCAN+SOC single point with band energies (10 atoms, 4×4×4 k-mesh, bands at 9 k-points): 18 s on 4 vCPUs (Intel Xeon).", "r²SCAN+SOC single point with band energies (10 atoms, 4×4×4 k-mesh, with a search for the band edges over many further k-points): 11 s on 16 vCPUs (Intel Xeon).", "Together these used 13 vCPU-minutes."]}}